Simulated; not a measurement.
{"formula": "Hf2Pt3Au3", "space_group": "R32", "property": "orbital make-up of the electronic states", "method": {"name": "r²SCAN, with Löwdin's projections of the states", "program": "our DFT code", "known_error": "In our tests on 61 crystals, our DFT code and VASP agreed within 0.05 eV on a centre and 1 point on a share nine times in ten, but another choice of orbitals often changes a share by 10 to 60% of itself, and typically moves a centre by 0.1 eV, or by 0.3 for an early metal's d and 0.7 for a metal's p."}, "notes": ["Our DFT code projects the states on free atoms' orbitals, made orthogonal by Löwdin's method, and our own script averages over energy, so counts and shares are approximate.", "A shell's centre is the mean energy of the middle 80% of its filled states, over all its element's atoms, and its marks are the means around their 10% and 90% points. Its count includes its share of the bonds, so a formally empty shell has one too.", "Energies are from the Fermi level, and states are counted down to −12 eV, or −17 for Hf 5d. A shell may have gaps between its marks, so its centre is a mean and needn't be a level. Weight in a distant band can pull a mark far out, and the centre too.", "Densities of states are of both spins, and are converged to about 5%, except beside narrow peaks and in dips. Those at the Fermi level are averaged over about 0.1 eV, so beside a steep edge they take in its tail.", "The rest of the states lies in shells that aren't named, such as most elements' outer s, or in no orbital, as between the atoms. Most metals' empty p shells aren't projected on, so their neighbours' counts and shares take in part of that weight.", "These states are calculated without spin–orbit coupling, which would split Au 5d, Hf 5d and Pt 5d."], "structure": {"cell": {"a": 7.65, "c": 8.261}, "sites": [["Hf", "6c", 0, 0, 0.2198], ["Pt", "9d", 0.2923, 0, 0], ["Au", "9e", 0.7474, 0, 0.5]], "relaxed_in": "r²SCAN", "starting_structure": "a calculated one from the Alexandria database"}, "values": {"filled_shells": {"Hf 5d": {"electrons_per_atom": 3.0, "centre_eV": -3.3, "lower_mark_eV": -6.6, "upper_mark_eV": -0.5}, "Pt 5d": {"electrons_per_atom": 9.0, "centre_eV": -3.6, "lower_mark_eV": -6.2, "upper_mark_eV": -1.9}, "Au 5d": {"electrons_per_atom": 9.6, "centre_eV": -5.06, "lower_mark_eV": -6.7, "upper_mark_eV": -2.6}}, "states_at_the_fermi_level_per_eV_per_atom": 0.41, "mean_states_per_eV_per_atom_in_ranges_from_the_fermi_level": {"−1.5 to 0 eV": 0.37, "−0.3 to 0 eV": 0.4, "0 to 0.3 eV": 0.29, "0 to 1.5 eV": 0.32}, "shares_at_the_fermi_level_percent": {"Hf 5d": 40, "Pt 5d": 26, "Au 5d": 9, "the rest": 26}, "states_at_the_fermi_level_per_eV_per_atom_of_its_element": {"Hf 5d": 0.65, "Pt 5d": 0.28, "Au 5d": 0.095}}, "ground_state": {"method": "r²SCAN", "program": "our DFT code", "energy_above_hull_meV_per_atom": 79, "magnetic_order": "none"}, "notes_on_the_results": {"notes": ["Within 1.5 eV of the Fermi level the density of states, per eV and atom and averaged over about 0.1 eV, is highest (0.49) at +1.30 eV. Within 1.5 eV of the Fermi level it is lowest (0.19) at +0.55 eV."]}, "run_times": {"this_property": ["Our DFT code, r²SCAN single point with density of states (8 atoms, 7×7×7 k-mesh, 13×13×13 k-mesh for the density of states): 55 s on 16 vCPUs (Intel Xeon)."]}}